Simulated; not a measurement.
{"film": "amorphous Ga₂O₃", "defect": "one added F", "series": "Added F atoms in amorphous Ga₂O₃, from site to site", "method": "Plane-wave PAW DFT in our DFT code, at the one k-point (¼, ¼, ¼) and at the film's own fixed lattice. r²SCAN found the structures, with the middle of a smooth cutoff at 330 eV in the searches and then at 540 eV. HSE06, DD-PBE0 and HISS are single points at those structures, at 510 eV. DD-PBE0 has 1/ε∞ = 0.307 of exact exchange, by the film's calculated ε∞, and HISS is a double range-separated hybrid. An even number of electrons was relaxed without spin, and then tested for a lower magnetic state in r²SCAN, but not in the hybrids. \"HSE06, relaxed\" is no single point, but has each structure converged again in HSE06. At each charge DFT relaxed starting structures about the site. Where a first round of those gave a form of the wanted sort, with an even number of electrons, a learned potential proposed more. The lowest form of that sort was taken, which needn't be the lowest in the cell. Where hops were searched, it then settled, step by step, into any lower minimum that it reaches with its charge kept, either over less than 0.2 eV or, if that minimum is no hop away, by a way no higher than its lowest hop. The film wasn't annealed about it. Only the ion F⁻ was searched, between the film's atoms or in the place of an O that it pushes out. The first starts lay within about 3.5 Å of the chosen O, and were followed wherever they relaxed to. A formation energy has the Fermi level at the same method's conduction edge, counts F from ½F₂ at rest, and has Kumagai and Oba's correction for a charge's images. The edges are from a 2×2×2 mesh through Γ. Electrons that spread over more than a quarter of the atoms are the band's, and give no value. Atoms' charges and spins, lengths and harmonic wavenumbers are r²SCAN's, the last with all but the defect's own atoms held. A free energy adds the ideal gases, those atoms' modes and an O₂'s spin states, less the chosen O's three modes for each O of the film that those atoms include or replace, and no other change in the film's vibrations or edges. To see whether the glass itself had relaxed, each of r²SCAN's forms was undone and relaxed, which can miss a gain. A form one hop away wasn't, and may include one. It's the end of a hop that was recorded, and others may end lower. In, Ga and Zn count as bonded to O, F or N within 2.65, 2.35 and 2.5 Å, and to Cl within 0.35 more. Two anions are bonded within 2.1 Å, or 2.3 with Cl. A metal's count of O leaves out an added O₂. Its bond to O is broken or made if it passes that length by 0.15 Å on both sides. Coordinates are in Å from the middle of the defect's anions, or from the O that has most of a lone hole, as are a form's distances to the chosen site and to other forms. The film's change leaves out any atom that is added or taken out, with its bonds.", "film's_making": "The film is modelled by 8 cubic, periodic and stoichiometric cells of 180 atoms, with no surface and no hydrogen of their own. A learned potential cooled each from a melt, at 10 K/ps from 1,900 to 700 K, at no pressure. r²SCAN relaxed the cells to zero pressure, though a cube keeps a shear stress of about 1 GPa, and aged them: it put a vacancy (neutral, and +2) or a proton at each O, or a hydride beside each metal atom, relaxed, undid that and relaxed again, and kept any form that was over 0.04 eV lower with no O–O or metal–metal bond. A wider search can still find lower ones. A sputtered or ALD film isn't made so, and its structure may differ.", "known_errors": "At 30 sites of ten such defects in three compositions, r²SCAN's search was repeated with up to twice the starts and other random shakes. Of their 55 forms, 51 kept their energy within 0.05 eV. The other four differed by 0.3 to 0.5 eV (20 to 35% of r²SCAN's mean gap), two each way, so a search can miss a lower form. In cells four times as large, relaxed again in r²SCAN at the lower cutoff and with no new search, 55 formation energies moved by 0.13 eV, and 39 levels by 0.12 (root mean squares; both about 9% of that gap). Those of charged added O, of two holes and of two trapped electrons moved by up to 0.5. At the same structures, 16 r²SCAN levels differed in VASP by 0.04 eV, and 47 formation energies by 0.08 (root mean squares; 3 and 6% of that gap).", "lab_check": "No energy or level of this defect in an amorphous film was compared with a measurement, so those and their trends with composition are unchecked. In crystals, the enthalpies of making ZnF₂ and GaF₃ from their metals' oxides and F₂, with O₂ given off, were compared with measured ones, at 298 K and with r²SCAN's harmonic modes. HSE06's were 2.5% off (0.05 eV for each F; a root mean square), within our bar of 0.2 eV, r²SCAN's and DD-PBE0's 3%, and HISS's 6%. HSE06's gap of amorphous InGaZnO₄ is 21% under measured ones, and DD-PBE0's and HISS's are 8 to 9% over.", "cell": {"atoms": "Ga72 O108", "side_Å": 12.74, "film's_density_g/cm³": 5.26}, "site": "cell 3, site 104, an O that was chosen at random, apart from its cell's others", "cell's_gap_eV": {"r²SCAN": 2.41, "HSE06": 3.58, "DD-PBE0": 4.88, "HISS": 4.64, "HSE06, relaxed": 3.61}, "calculated_static_permittivity_in_the_correction": 11.1, "charges": [{"charge": "−1", "starting_structures": "45", "it_is": "a fluoride ion", "its_anions": [{"atom": "F", "its_metals_(and_how_many_O_each_has)": "Ga at 1.95 Å (4 O), Ga at 2.00 Å (4 O)", "Bader_charge_e": -0.79}], "from_the_chosen_site_Å": 4.67, "film's_change": {"furthest_move": "O by 0.85 Å", "move_over_0.5_Å": "1 O", "bonds_broken": "1 Ga–O", "bonds_made": "1 Ga–O"}, "atoms_within_3.5_Å_xyz": "F 0.00 0.00 0.00; Ga 0.14 0.65 1.84; Ga 1.48 1.23 -0.54; O -1.33 1.70 1.19; O 1.92 0.95 1.29; O 2.05 -0.21 -1.59; O 0.29 2.50 -1.18; O -0.04 -2.72 0.62; O -0.60 -1.83 -2.25; Ga -2.81 0.59 0.85; O -0.50 -0.53 2.99; O -2.79 1.29 -0.89; Ga -1.52 2.73 -0.75; Ga 1.07 -1.33 -2.85; O -3.03 -1.20 0.90", "its_own_atoms'_wavenumbers_cm⁻¹": [410, 342, 241], "formation_energy_eV": {"r²SCAN": -3.48, "HSE06": -3.51, "DD-PBE0": -4.14, "HISS": -4.17, "HSE06, relaxed": -3.54}, "of_which_the_images'_correction_in_r²SCAN_eV": 0.11, "to_add_for_a_free_energy_eV": {"against": "1 bar of F₂", "100 °C": 0.34, "250 °C": 0.47}}], "notes": ["At charge −1, the film doesn't go back once the defect is undone, but in r²SCAN stays 0.16 eV over where it began."], "note_on_the_runs": "A run of rough relaxations has up to four, with the time of all and the steps of the longest.", "run_times": ["rough r²SCAN relaxations of a search, in our DFT code, 13 runs (180 to 181 atoms): 106 to 2,489 s each on 4 vCPUs (AMD EPYC, Intel Xeon).", "relaxations with a learned potential, and not DFT (181 atoms): 10 s on one shared H100.", "r²SCAN relaxation and single point, in our DFT code, 3 runs (180 to 181 atoms): 239 to 579 s each on 8 vCPUs (AMD EPYC, Intel Xeon).", "single points in HSE06, DD-PBE0, HISS, with the search for lower states, in our DFT code (181 atoms): 38 s on one H100.", "HSE06 relaxation and single point, in our DFT code (181 atoms): 30 s on one H100.", "r²SCAN force constants by finite differences, in our DFT code, 2 runs (180 to 181 atoms): 187 to 646 s each on 8 vCPUs (AMD EPYC, Intel Xeon).", "the molecule F₂ in each method, with its modes, in our DFT code (2 atoms): 117 s on 8 vCPUs (AMD EPYC).", "rough r²SCAN relaxations of a search, in our DFT code (180 atoms): 42 s on 8 vCPUs (AMD EPYC).", "single points in HSE06, DD-PBE0, HISS, with the search for lower states, in our DFT code (180 atoms): 44 s on one H200.", "HSE06 relaxation and single point, in our DFT code (180 atoms): 22 s on one H200.", "single points in r²SCAN, HSE06, DD-PBE0, HISS, with the search for lower states, in our DFT code (180 atoms): 117 s on one H200.", "single points in HSE06, with the search for lower states, in our DFT code (180 atoms): 40 s on one H200."]}